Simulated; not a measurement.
{"guest": "Cl", "face": "Cu(110)", "about": "Cl in place of Cu, from the face inwards. That bears on whether it gathers at the face of a growing film of Cu, or is buried in it.", "method": "Plane-wave PAW DFT in VASP 6.6.1, with its usual datasets at 450 eV. rev-vdW-DF2 made the structures, from the proposals of the learned potential PET-MAD. RPBE, BEEF-vdW and r²SCAN+rVV10 are single points on those, with all lengths scaled to each one's own lattice. The face is an ideal one, in a small cell with no other defect, and energies are electronic unless they say otherwise. The slab is Cu54, 10.1 Å thick with its lowest 18 atoms held, in a cell of 0.55 nm² by 23.7 Å. Its k-mesh is 3×3 for structures and 7×7 for energies, which are extrapolated from a Gaussian smearing of 0.2 eV, and have a dipole correction. The slab's runs have no spin, and each state was tested for a magnet from one start in rev-vdW-DF2. Against rev-vdW-DF2's, lengths are +2.0% in RPBE, +1.6% in BEEF-vdW, -1.0% in r²SCAN+rVV10. The guest is counted from HCl less ½ H2, in the gas, and the atom that it replaces from solid Cu.", "search": "One Cu atom was replaced in each of 4 of its planes. At each site, PET-MAD relaxed 32 starts up to 1.5 Å off the site, and DFT the lowest one or two that stayed within 2.4 Å of it and left the other atoms on theirs. Any structure in which whole planes of the film had slid was set aside, even if lower, since these values are for the unfaulted film. The guest may be lower between the atoms, on top of the face, or where a neighbour has filled the site, none of which is sought here, and nor is any barrier.", "known_errors": ["Our check against measurements, mostly quoted ones, had only lone atoms in pure metals, with no halogen and only two on a lattice site. It added the interstitials' zero-point energies. For the deepest H's energy against the enthalpy of solution in the bulk, in 14 cases (H), rev-vdW-DF2 was off by a mean 0.11 eV (24% of their mean size), and by 21% in the changes between them, which met our mark. The first figure is 42% in RPBE, 52% in BEEF-vdW and 23% in r²SCAN+rVV10. For the face's state against the deepest, beside the enthalpy of segregation, in 15 cases (C, S, Si and H), rev-vdW-DF2 was off by a mean 0.29 eV (23% of their mean size), and by 56% in the changes between them, which missed our mark. The first figure is 25% in RPBE, 25% in BEEF-vdW and 30% in r²SCAN+rVV10. Those on a lattice site were off by 0.70 eV (50%) and 0.75 eV (79%), against measurements that we had marked beforehand as weak.", "In random samples, the differences between a case's states and tops moved by a mean 0.01 eV (1% of their mean size) and at most 0.10 eV, in 174 cases, with two more k-points each way in rev-vdW-DF2. Lone atoms' formation energies then moved by a mean 0.01 eV (1% of their mean size) and at most 0.14 eV, in 171 cases. The Bader charges' grid wasn't tested.", "Our DFT code, a second code with its own datasets, differed on the energies between states and tops by a mean 0.02 eV (1% of their mean size) and at most 0.14 eV, in 122 cases, and in r²SCAN+rVV10 by a mean 0.02 eV (1% of their mean size) and at most 0.15 eV, in 122 cases. It didn't repeat the formation energies.", "On lattice sites, a larger slab moved those differences in rev-vdW-DF2 by a mean 0.11 eV (13% of their mean size) and at most 0.53 eV, in 18 cases, and the formation energies by a mean 0.09 eV (5% of their mean size) and at most 0.59 eV, in 20 cases.", "Between the atoms, a larger slab moved those differences in rev-vdW-DF2 by a mean 0.08 eV (4% of their mean size) and at most 0.37 eV, in 9 cases, and the formation energies by a mean 0.05 eV (4% of their mean size) and at most 0.20 eV, in 9 cases.", "With three times the starts, on the same potential, 1 of 119 states and 1 of 15 tops were new or over 0.05 eV lower."], "sites": [{"site_under_the_outermost_atoms_Å": 0.0, "outcome": "No minimum was found with the guest on that site. DFT's starts ended 2 with the guest over 2.4 Å from the site."}, {"site_under_the_outermost_atoms_Å": 1.2, "outcome": "No minimum was found with the guest on that site. DFT's starts ended 2 with the guest over 2.4 Å from the site."}, {"site_under_the_outermost_atoms_Å": 2.5, "the_guest_lies": "in the site", "formation_energy_eV": {"rev-vdW-DF2": 2.06, "RPBE": 2.55, "BEEF-vdW": 2.12, "r²SCAN+rVV10": 2.34, "range": "0.49 eV, 22% of their mean size", "signs": "agree"}, "energy_over_that_at_3.7_Å_eV": {"rev-vdW-DF2": -0.09, "RPBE": -0.06, "BEEF-vdW": -0.09, "r²SCAN+rVV10": -0.09, "range": "0.03 eV, of values near zero", "signs": "agree"}, "in_rev-vdW-DF2": {"move_off_the_site_Å": 0.15, "height_over_the_clean_face's_outermost_atoms_Å": -2.63, "nearest_neighbours_Å": {"Cu": [2.47, 2.55, 2.55, 2.55, 2.56, 2.6, 2.6, 2.75, 2.76, 2.76, 2.76, 2.8]}, "bader_charge_e": -0.55, "largest_move_of_a_film_atom_Å": 0.17, "it_and_its_neighbours_Å": "Cl 0.00 0.00 -2.63; Cu 0.00 0.00 -5.09; Cu -1.33 -1.87 -3.73; Cu 1.32 1.87 -3.73; Cu 2.21 -0.62 -3.74; Cu -2.21 0.62 -3.74; Cu 0.86 -2.44 -2.41; Cu -0.87 2.44 -2.41; Cu 2.15 -0.61 -1.02; Cu -2.16 0.61 -1.02; Cu -1.30 -1.83 -1.02; Cu 1.29 1.84 -1.02; Cu 0.00 0.00 0.17"}}, {"site_under_the_outermost_atoms_Å": 3.7, "the_guest_lies": "in the site", "formation_energy_eV": {"rev-vdW-DF2": 2.15, "RPBE": 2.62, "BEEF-vdW": 2.21, "r²SCAN+rVV10": 2.43, "range": "0.47 eV, 20% of their mean size", "signs": "agree"}, "in_rev-vdW-DF2": {"move_off_the_site_Å": 0.45, "height_over_the_clean_face's_outermost_atoms_Å": -3.29, "nearest_neighbours_Å": {"Cu": [2.46, 2.46, 2.47, 2.47, 2.53, 2.63, 2.63, 2.84, 2.84, 2.84, 2.84]}, "bader_charge_e": -0.54, "largest_move_of_a_film_atom_Å": 0.4, "it_and_its_neighbours_Å": "Cl 0.00 0.00 -3.29; Cu 1.32 1.87 -2.40; Cu -1.32 -1.87 -2.40; Cu -2.21 0.63 -2.39; Cu 2.22 -0.63 -2.39; Cu 0.00 0.00 -0.76; Cu -0.86 2.44 -3.72; Cu 0.87 -2.45 -3.72; Cu -2.16 0.61 -5.04; Cu 2.16 -0.61 -5.04; Cu 1.30 1.83 -5.03; Cu -1.30 -1.83 -5.03"}}], "run_times": ["rev-vdW-DF2 single points on a crystal at several volumes in VASP (1 atoms): 406 s on 16 vCPUs (AMD EPYC).", "RPBE single points on a crystal at several volumes in VASP (1 atoms): 24 s on 16 vCPUs (AMD EPYC).", "BEEF-vdW single points on a crystal at several volumes in VASP (1 atoms): 333 s on 16 vCPUs (AMD EPYC).", "r²SCAN+rVV10 single points on a crystal at several volumes in VASP (1 atoms): 81 s on 16 vCPUs (AMD EPYC).", "a search with the learned potential PET-MAD, 5 runs (54 atoms): 49 to 73 s each on 16 vCPUs (AMD EPYC, Intel Xeon).", "rev-vdW-DF2 relaxation of a slab in VASP, with the learned potential PET-MAD choosing the steps, 8 runs (54 atoms): 425 to 1,907 s each on 16 vCPUs (AMD EPYC, Intel Xeon).", "rev-vdW-DF2 single point on a slab in VASP, with Bader's charges by critic2, 3 runs (54 atoms): 1,140 to 1,352 s each on 16 vCPUs (AMD EPYC, Intel Xeon).", "RPBE, BEEF-vdW and r²SCAN+rVV10 single points on a slab in VASP, 3 runs (54 atoms): 3,871 to 5,270 s each on 16 vCPUs (AMD EPYC).", "rev-vdW-DF2 test for spin in VASP, 3 runs (54 atoms): 1,312 to 1,463 s each on 16 vCPUs (AMD EPYC).", "rev-vdW-DF2 relaxation of a molecule, and its single points in four functionals, in VASP, 2 runs (2 atoms): 132 to 182 s each on 16 vCPUs (AMD EPYC)."]}